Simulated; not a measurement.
{"formula": "NiPt", "space_group": "I4_1/amd", "property": "optical response and colour of a metal", "method": {"name": "r²SCAN", "program": "dft", "known_error": "In our tests on 21 metals, its reflectance near 633 nm missed the measured one by 4 percentage points in the median, but by 19 to 28 in copper, TiN and AuAl₂, and in an earlier test by 38 in VN."}, "notes": ["The spectrum is that of independent particles, without local fields or spin–orbit coupling. The free electrons' damping isn't calculated, but taken as 0.1 eV. The transitions between bands are smeared by 0.1 eV, and their lifetimes, which would smooth peaks and dips, are left out.", "A reflectance is a flat surface's at normal incidence, and the colour is that of its mirror reflection in daylight. They and ε are means over polarisations. The film is free-standing and has that mean ε, and the sunlight is AM1.5G. The sphere is far smaller than the wavelength, and a value for a range is a mean over photon energy.", "These are the figures of the magnetic order that is given, and can change much with that order. The plasma energy and colour can be far off if the moments are false.", "The lowest plasmon is taken as the first energy at which ε₁ rises through zero with an ε₂ under 2, or under 5 if that zero is sharp.", "The remaining notes are on the crystal's structure and ground state.", "r²SCAN can give a metal moments that are too large, or that the real one lacks, and can choose the wrong order."], "caution": "The crystal's structure or ground state is in some doubt; see the notes after the results.", "values": {"unscreened_plasma_energy_of_free_electrons_eV": 5.76, "least_unscreened_plasma_energy_over_polarisations_eV": 5.68, "polarisation_of_plasmon_and_onset": "none, as they are those of the mean ε", "lowest_plasmon_eV": null, "interband_onset_eV": null, "reflectance_percent": {"450 nm": 64, "550 nm": 71, "633 nm": 73, "650 nm": 73}, "permittivity_at_633_nm": {"ε1": -18, "ε2": 25}, "interband_ε2": {"0.5 eV": 141, "0.75 eV": 60, "1 eV": 43, "1.25 eV": 40, "1.5 eV": 40, "2 eV": 24, "3 eV": 12, "5 eV": 5.3}, "plasmonic_quality_−ε1/ε2_at_633_nm": 0.72, "colour_CIELAB": {"L*": 87, "a*": 0, "b*": 5, "C*": 5}, "sunlight_absorbed_by_an_opaque_piece_percent": 27, "daylight_through_a_10_nm_film_percent": 19, "width_of_hyperbolic_range_eV": 0.0, "absorption_of_a_small_sphere_in_water_um2_per_um3": {"400 to 700 nm": 14, "700 to 1350 nm": 2.9}, "mean_interband_ε2_from_800_to_2500_nm": 56}, "structure": {"origin_choice": 2, "cell": {"a": 3.712, "c": 7.631}, "sites": [["Ni", "4a", 0, 0.75, 0.125], ["Pt", "4b", 0, 0.25, 0.375]], "relaxed_in": "r²SCAN", "starting_structure": "a calculated one from the Alexandria database"}, "ground_state": {"method": "r²SCAN", "program": "dft", "energy_above_hull_meV_per_atom": 39, "magnetic_order": "ferromagnetic"}, "notes_on_the_results": {"notes": ["The free electrons' plasma energy is 5.76 eV (5.8 across c and 5.7 along c). The mean ε₁ first rises through zero at 6.86 eV, but with an ε₂ of 3.8 that is too damped to count as a plasmon. With such a loss a zero counts only if its width is under a fifth of its energy, and this one's width is 4.71 eV. The mean ε has no plasmon up to 24 eV.", "The mean ε₂ of the transitions between bands is already over 1 at 0.3 eV, the lowest energy that is looked at, so no onset is given.", "The absorption of a small sphere of it in water has no strong, clear peak between 0.5 and 5 eV, but rises to 98 μm² per μm³ by 5 eV. The sphere's plasmon needs ε₁ near −3.5 and a small ε₂.", "From 6.81 eV to 7.18 eV, ε₁ is negative for one polarisation and positive for another, and that is the widest of several such stretches. But to count as hyperbolic it has to be larger in size than ε₂ in both, and no such range is 0.05 eV wide. Within that stretch it comes nearest at 7.04 eV, where ε is 0.35 + 4.1i across c and −0.24 + 3.8i along c.", "The remaining notes are on the crystal's structure and ground state.", "The crystal lies 39 meV per atom above another structure of this formula, one from the Materials Project in space group P4/mmm."]}, "run_times": {"this_property": ["r²SCAN single point with independent-particle optics (4 atoms, 3,888 k-points, 38 empty bands, spin-polarised): 20 min on 4 vCPUs (Intel Xeon)."]}}